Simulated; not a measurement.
{"formula": "C2H5LiO2", "space_group": "Pbca", "property": "band gap under pressure", "method": {"name": "r²SCAN+rVV10, from cells of slightly less and more volume with the shape and atoms relaxed, at 0 K", "program": "dft", "known_error": "In our tests of r²SCAN on nine mostly stiff crystals without moments, the gap's dE/d ln V was on average 1.0 eV from the measured one and its dE/dP 7 meV per GPa, though a soft crystal's error per GPa can be many times that."}, "notes": ["Its molecules, chains or layers are only weakly bound to one another, so the modulus, and any slope per GPa, is rough.", "The remaining notes are on the crystal's structure and ground state.", "The gap in r²SCAN+rVV10 is typically 20 to 30% too narrow, by our tests."], "caution": "Some of these results are doubtful; see the notes after them.", "structure": {"cell": {"a": 5.013, "b": 7.895, "c": 15.76}, "sites": [["Li", "8c", 0.1274, 0.1411, 0.0136], ["H", "8c", 0.0788, 0.5204, 0.2925], ["H", "8c", 0.1268, 0.7353, 0.1972], ["H", "8c", 0.1628, 0.1065, 0.4222], ["H", "8c", 0.1917, 0.6327, 0.8319], ["H", "8c", 0.2127, 0.1132, 0.6316], ["C", "8c", 0.1023, 0.6874, 0.6393], ["C", "8c", 0.1244, 0.063, 0.8466], ["O", "8c", 0.0571, 0.7123, 0.0671], ["O", "8c", 0.1584, 0.5319, 0.4225]], "relaxed_in": "r²SCAN+rVV10", "starting_structure": "a measured one from the Crystallography Open Database"}, "values": {"gap_slope_with_pressure_meV_per_GPa": null, "gap_slope_with_log_volume_eV": null, "least_direct_gap_slope_with_log_volume_eV": null, "hydrostatic_bulk_modulus_GPa": 19.2}, "ground_state": {"method": "r²SCAN+rVV10", "program": "dft", "energy_above_hull_meV_per_atom": 166, "band_gap_eV": 5.51, "magnetic_order": "none"}, "notes_on_the_results": {"notes": ["With 2% less and more volume (steps of 0.02 in ln V), and the shape and atoms relaxed, the pressure changes by +0.42 and −0.35 GPa, which is a bulk modulus of 19.2 GPa. Each 1% of volume changes a by 0.14%, b by 0.35% and c by 0.50%.", "The r²SCAN+rVV10 gap changes by +58 meV when squeezed and by −69 meV when stretched. Those make no single slope. The squeezed side alone gives a dE/d ln V of −2.88 eV and the stretched side −3.47, and neither counts as a result.", "The least direct gap changes by +72 meV when squeezed and by −82 meV when stretched. Those make no single slope. The squeezed side alone gives a dE/d ln V of −3.60 eV and the stretched side −4.10, and neither counts as a result."]}, "run_times": {"this_property": ["r²SCAN+rVV10 relaxation in a fixed cell, 8 runs (80 atoms, 64 k-points): from 37 s (1 step) to 2.2 min (7 steps) on 16 vCPUs (Intel Xeon), summing to 11 min.", "r²SCAN+rVV10 single point with band energies, 3 runs (80 atoms, 16 k-points, bands at 43 k-points): 23 to 32 s each on 16 vCPUs (Intel Xeon), summing to 82 s.", "Together these used 3.3 vCPU-hours."]}}